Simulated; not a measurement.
{"formula": "C18H12Lu2O14", "space_group": "P-1", "property": "point defect", "of": {"defect": "H vacancy", "site": ["H", "2i", 0.228, 0.4101, 0.1489]}, "method": {"name": "r²SCAN+rVV10 supercell at one k-point, searched from several starting structures in PBEsol, corrected for its size, and set against HSE06's band edges", "program": "VASP 6.6.1, with our DFT code for the band edges and the permittivity, and pydefect 0.10.1 for the correction"}, "notes": ["Only the nearest neighbours are listed, so longer bonds may be left out.", "The remaining notes are on the crystal's structure and ground state.", "The gap in r²SCAN+rVV10 is typically 20 to 30% too narrow, by our tests."], "caution": "Some of these results are doubtful; see the notes after them.", "structure": {"cell": {"a": 6.957, "b": 7.426, "c": 10.077, "alpha": 74.88, "beta": 71.67, "gamma": 87.99}, "sites": [["Lu", "2i", 0.1886, 0.2836, 0.4863], ["H", "2i", 0.228, 0.4101, 0.1489], ["H", "2i", 0.182, 0.8046, 0.0889], ["H", "2i", 0.3398, 0.3887, 0.8959], ["H", "2i", 0.276, 0.6606, 0.332], ["H", "2i", 0.4314, 0.8085, 0.8497], ["H", "2i", 0.4937, 0.5859, 0.333], ["C", "2i", 0.0639, 0.4905, 0.8565], ["C", "2i", 0.126, 0.4659, 0.7077], ["C", "2i", 0.1281, 0.4477, 0.0839], ["C", "2i", 0.1913, 0.4373, 0.9415], ["C", "2i", 0.212, 0.9886, 0.2794], ["C", "2i", 0.3222, 0.8888, 0.0496], ["C", "2i", 0.3602, 0.997, 0.1339], ["C", "2i", 0.4176, 0.9285, 0.5575], ["C", "2i", 0.4613, 0.8909, 0.9161], ["O", "2i", 0.0317, 0.5374, 0.6193], ["O", "2i", 0.1117, 0.8344, 0.3485], ["O", "2i", 0.198, 0.1291, 0.3273], ["O", "2i", 0.2471, 0.9887, 0.6062], ["O", "2i", 0.2672, 0.357, 0.6723], ["O", "2i", 0.3583, 0.5502, 0.3346], ["O", "2i", 0.4707, 0.7638, 0.5921]], "relaxed_in": "r²SCAN+rVV10", "starting_structure": "a measured one from the Crystallography Open Database"}, "values": {"stable_charges": null, "transition_levels": null, "formation_energy_with_fermi_level_at_valence_band_top_eV": null, "formation_energy_with_fermi_level_in_mid_gap_eV": null}, "ground_state": {"method": "r²SCAN+rVV10", "program": "our DFT code", "energy_above_hull_meV_per_atom": 130, "magnetic_order": "none"}, "notes_on_the_results": {"notes": ["Charges from +3 to −1 were calculated, in a supercell of 92 atoms whose images lie 10.0 Å apart. There, at one mean-value k-point, away from Γ, VASP relaxed twelve defect structures with PBEsol, and then, with r²SCAN+rVV10, the best at each charge that the defect held. A relaxation stops, often at its first step in the second functional, once it is predicted to gain under 4 meV more in the first or 8 meV in the second, and that gain is counted. One that runs out of steps may have up to 50 meV left. The size correction (after Kumagai and Oba) uses a static permittivity of 4.1 to 5.9 by axis. Of two sites it is on the one that is lowest at a charge of +1, by 2.34 eV in PBEsol. Its other charges were started only there, and on another site its levels may differ. Of the six sites that H has, only three were calculated.", "The band edges are HSE06's, by our DFT code, 4.3 eV apart. Aligned by the mean electrostatic potential, HSE06's valence-band top lies 0.66 eV below r²SCAN+rVV10's, and its conduction-band bottom 0.38 eV above r²SCAN+rVV10's, whose gap is 3.29 eV with the supercell's settings. Unless it is said below, a deep level stays put while those edges move, so its depth changes by that edge's shift.", "The defect's levels aren't settled, since at a charge of +3 the whole cell rearranged. Started from the same rearrangement, the perfect supercell gains nothing that matters in PBEsol, so the rearrangement is the defect's own, and reaches too far for this cell.", "The study goes on without counting those runs of the defect, so none of the numbers below is settled. That leaves no calculated state at a charge of +3, though one there may be stable. It may lie far lower, so any formation energy below may be far too high, and any charge beyond those that were calculated is a guess. As the Fermi level rises through the gap, the defect's charge goes from +2 to +1, then 0, then −1. (+2/+1) lies 0.37 eV above the valence-band top and 3.96 eV below the conduction-band bottom. (+1/0) lies 2.46 eV above the valence-band top and 1.87 eV below the conduction-band bottom. (0/−1) lies 4.15 eV above the valence-band top and 0.17 eV below the conduction-band bottom.", "At a charge of +1, one H atom nearby moves 1.5 Å, and then has 1 C at 1.08 Å, while 2 other H atoms move 1.1 Å, and one C and one O have formed a bond of 1.42 Å. At a charge of 0, with one unpaired electron and 70% of the atoms' spin on one C, its nearest C (at first 1.08 Å away) moves about 0.05 Å outwards. At a charge of +2, with one unpaired electron and 97% of the atoms' spin on four O and two C, one H atom nearby moves 1.6 Å, and then has 1 C at 1.08 Å, while 2 other H atoms move 1.2 Å, and one C and one O have formed a bond of 1.42 Å. At a charge of −1, its nearest C (at first 1.08 Å away) moves about 0.15 Å inwards.", "Formation energy, not settled: 1.79 eV with the Fermi level in mid-gap (−0.74 eV at the valence-band top and 1.92 eV at the conduction-band bottom), with a chemical potential, counted from the element at 0 K, of −0.56 eV for H, in equilibrium with elemental C, solid CO₂ from the Materials Project and solid H₂O from the Materials Project. By these energies the crystal can't form from H₂ and O₂ at 1000 K and 1 bar (−0.71 eV for H and −1.10 eV for O), so, of the growths that its competing phases allow, the one that needs the least of those gases is taken, whether or not it is the best. Where the energy is below zero, the defect would form until it had moved the Fermi level. These energies put the crystal 130 meV per atom above its competing phases of other formulas, so it is taken as level with them, which narrows the chemical potentials' range or fixes them.", "At a charge of 0 the defect can capture a hole from the valence-band top, which frees 2.46 eV. Its luminescence isn't settled, since its levels aren't, so these numbers are only for information. The atoms then move, by 9.6 amu^½ Å in mass-weighted distance, and give 2.76 eV to phonons, which is more than that, so it gives off no light. Of that relaxation, 0.22 eV is the correction for the cell's size, mostly for the ions' polarisation beyond it. The motion and its forces are only those within the cell. By the forces that set off that motion, the phonons' mean energy is 45 meV, and so the Huang–Rhys factor is 61. The two states' parabolas cross 0.01 eV up, which is the classical barrier to capture without light. Any error in HSE06's gap passes into these energies.", "At a charge of +2 and −1 at least one starting structure didn't settle, or rearranged the whole cell, and is left out. It didn't settle on every site, so a lower one may have been missed. (0/−1) lies inside r²SCAN+rVV10's own conduction band, and is in the gap only if it really stays put while that edge moves to HSE06's.", "These further numbers aren't settled. A state at a charge of +3 isn't counted, since the whole cell rearranged. If it is counted, then by r²SCAN+rVV10's own states, at +3, +2, +1, 0 and −1, (+3/+1) lies 0.70 eV above the valence-band top."], "on_the_method": {"known_error": "This sort of defect wasn't checked systematically, but donors' levels deeper than 0.1 eV were 0.4 eV from measured ones on average, and anion vacancies' 0.6 eV; formation energies were 0.5 eV off for Schottky and Frenkel pairs, nearly all in halides, and a like calculation of neutral oxygen vacancies was 0.8 eV off."}}, "run_times": {"this_property": ["Our DFT code, r²SCAN single point, 2 runs (46 atoms): 8 s (24 k-points) and 24 s (100 k-points) on 16 vCPUs (AMD EPYC).", "Our DFT code, r²SCAN single point with band energies, 3 runs (46 atoms, 24 k-points): from 16 s (bands at 15 k-points) to 28 s (bands at 108 k-points) on 16 vCPUs, summing to 61 s.", "Our DFT code, HSE06 single point with band energies (46 atoms, 12 k-points, bands at 3 k-points): 2.6 min on 16 vCPUs (AMD EPYC).", "Our DFT code, r²SCAN single point with band energies (46 atoms, 48 k-points, bands at 4 k-points): 8 s on 16 vCPUs (AMD EPYC).", "Our DFT code, r²SCAN DFPT Γ-point phonons, permittivity and Born charges with their ground state (46 atoms, 24 k-points, further k-points of its own for the field's response): 4.3 min on 16 vCPUs (Intel Xeon).", "pydefect, finite-size charge corrections, 16 runs: 2 to 3 s each on 4 vCPUs, summing to 38 s.", "Its runs, timed or not, include those on the perfect crystal, and any on an element, but not those behind its hull of competing phases."]}}